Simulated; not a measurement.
{"material": "amorphous Zn₄₉Ga₂₅Zr₂₀In₆ oxide", "family": "amorphous oxide semiconductors", "design": {"base": "Zn", "second": "In", "second_percent": 6, "third": "Ga", "third_percent": 25, "fourth": "Zr", "fourth_percent": 20}, "nominal_atomic_percent": {"Ga": 10.62, "In": 2.55, "O": 57.54, "Zn": 20.81, "Zr": 8.49}, "method": "One cell of this glass, which learned potentials quenched from the melt and DFT then relaxed. One cell's values scatter about the glass's. Springs kept the hot anions from pairing. So fast a quench leaves more disorder than a real glass has, and the composition may really crystallise or unmix. VASP then calculated the cells in r²SCAN+rVV10 at one k-point, without spin. A cell counts as relaxed if no force is over 0.15 eV/Å. A learned potential proposes how the ions follow a strain or a field, and directions in which it slides are pinned. That can leave one cell's modulus a fifth too high. The moduli are Voigt's averages, an upper bound. Neighbours are counted within 1.32 times the cation's usual distance to its three nearest anions, and their means are over the cations. The mean bond length averages each kind of bond's median. The formation energy is from the elements' crystals and molecules, whose runs had their own cutoff and k-meshes, with no correction. The electrons' responses are plain r²SCAN's. ε∞ is from our DFT code, by perturbation theory on a 3×3×3 mesh, with the cells as VASP had relaxed them. The ions' part of κ is VASP's, with Born charges from a finite field at one k-point. The spectrum is VASP's, of independent electrons on a 3×3×3 mesh, with the empty bands raised by HSE06's shift. Tauc's line is fitted where α is 30,000 to 200,000 per cm, and no gap is given where it ends well below the cells' lowest transitions. The index is at 633 nm, from our DFT code's ε∞, with that spectrum's dispersion.", "check_against_measurements": {"summary": "Against measurements on dense films and bulk glasses of oxides and oxynitrides, this method's mean error, and its root-mean-square error in a change, were: density 1% low and 5% (45 cases); Young's modulus 18% low and 21% (29 cases); index 1% high and 3% (34 cases); dielectric constant κ 3% low and 37% (76 cases); Tauc gap 13% low and 23% (31 cases, and 1 with no value). Over amorphous materials of all sorts, they were 1% high and 2% for 50 bond lengths, and 1% high and 13% for 53 coordination numbers. No formation energy or thermal conductivity was compared. Those cases had ε∞ from VASP's finite field at one k-point, so the index and κ with our DFT code's ε∞ haven't been compared with measurements.", "properties": {"density": {"bar": "met", "least_change_taken_as_resolved": "12%"}, "Young's modulus": {"bar": "missed, with an error in a change of 21% (23% among films), against a bar of 11% and 64% for predicting no change", "least_change_taken_as_resolved": "26%"}, "refractive index": {"bar": "missed, with an error in a change of 4.1% among films, against a bar of 3.5% and 19% for predicting no change", "least_change_taken_as_resolved": "7%"}, "dielectric constant κ": {"bar": "missed, with an error in a change of 37% (45% among films), against a bar of 15% and 90% for predicting no change", "least_change_taken_as_resolved": "57%"}, "mean bond length": {"bar": "missed, with an error in a change of 2.7% among films, against a bar of 2% and 22% for predicting no change", "least_change_taken_as_resolved": "4%"}, "mean coordination number": {"bar": "missed, with an error in a change of 13% (15% among films), against a bar of 10% and 69% for predicting no change", "least_change_taken_as_resolved": "17%"}}}, "atoms_in_the_cell": {"Ga": 11, "In": 3, "O": 58, "Zn": 21, "Zr": 8}, "density_g_per_cm3": 5.373, "youngs_modulus_gpa": 85.027, "mean_coordination": 4.558, "mean_bond_length_angstrom": 1.992, "formation_energy_ev_per_atom": -2.171, "static_dielectric_constant": 13.673, "refractive_index": 2.017, "bulk_modulus_gpa": 100.111, "shear_modulus_gpa": 31.296, "electronic_dielectric_constant": 3.929, "hse06_gap_between_levels_at_gamma_ev": 3.583, "failures": [], "structure_from_the_learned_potential": {"cubic_cell_side_angstrom": 10.895, "positions_angstrom": {"Ga": [[4.407, 2.373, 7.798], [2.19, 6.003, 1.107], [1.061, 4.834, 3.908], [1.796, 2.806, 1.547], [0.08, 9.46, 7.067], [4.533, 2.689, 0.095], [7.549, 5.779, 7.665], [9.664, 1.506, 0.352], [10.726, 9.692, 0.184], [8.207, 10.184, 2.29], [1.844, 9.78, 4.411]], "In": [[7.505, 3.914, 0.109], [3.25, 5.378, 6.906], [10.64, 7.868, 3.051]], "O": [[5.837, 9.514, 6.237], [1.864, 5.957, 5.2], [1.75, 3.25, 3.344], [4.648, 6.564, 8.068], [0.732, 5.884, 2.391], [7.461, 8.93, 1.044], [3.053, 8.948, 5.51], [9.239, 6.891, 1.848], [1.654, 4.298, 0.465], [0.341, 1.716, 1.307], [8.566, 1.066, 1.774], [4.486, 6.058, 5.278], [10.46, 4.547, 4.922], [6.947, 4.542, 6.346], [6.371, 10.702, 2.713], [6.97, 2.698, 4.064], [1.772, 8.326, 3.24], [6.976, 4.346, 8.965], [9.966, 5.486, 10.161], [1.292, 10.437, 7.966], [7.245, 7.113, 9.111], [2.023, 7.003, 10.493], [4.025, 3.479, 6.016], [9.381, 2.649, 7.316], [4.429, 3.239, 3.496], [3.745, 3.977, 8.502], [4.25, 9.857, 0.498], [9.387, 5.423, 7.511], [6.163, 2.528, 0.991], [8.859, 4.042, 1.897], [4.054, 9.211, 8.692], [3.35, 1.848, 1.273], [6.294, 5.466, 3.314], [4.48, 1.593, 9.544], [9.084, 2.842, 10.179], [6.078, 1.772, 7.265], [4.566, 0.807, 4.397], [0.881, 2.651, 9.019], [2.027, 0.386, 3.349], [6.985, 5.863, 0.716], [9.793, 1.488, 4.276], [3.516, 6.231, 2.316], [0.23, 9.933, 5.246], [9.71, 0.044, 10.146], [1.337, 2.212, 5.888], [8.206, 9.56, 4.151], [5.046, 8.335, 3.29], [0.341, 7.728, 7.572], [1.595, 9.88, 0.256], [9.968, 8.241, 10.262], [9.137, 9.888, 7.022], [6.68, 9.828, 9.051], [7.176, 7.28, 6.585], [10.159, 9.768, 2.066], [4.504, 4.54, 0.132], [1.187, 5.163, 7.909], [9.988, 7.328, 4.955], [3.448, 1.001, 6.881]], "Zn": [[8.443, 8.268, 5.661], [0.349, 6.924, 9.415], [5.066, 10.664, 9.751], [2.775, 10.821, 1.442], [10.289, 5.142, 1.123], [8.468, 10.321, 8.808], [9.294, 10.83, 5.256], [7.978, 5.705, 2.631], [5.573, 9.177, 1.621], [5.345, 0.428, 6.168], [6.155, 9.486, 4.352], [3.04, 9.91, 7.225], [1.442, 1.416, 7.65], [5.182, 5.213, 9.32], [10.407, 2.75, 5.658], [2.904, 8.749, 10.232], [0.084, 0.66, 2.954], [5.201, 5.435, 1.718], [8.686, 2.582, 3.126], [2.109, 4.101, 9.468], [7.501, 2.956, 7.356]], "Zr": [[5.864, 8.287, 7.888], [5.712, 1.758, 2.904], [3.529, 7.37, 4.092], [8.202, 7.395, 10.881], [10.196, 3.848, 8.747], [3.027, 2.137, 4.765], [10.869, 6.114, 6.339], [5.665, 4.374, 4.845]]}}, "structure_relaxed_by_dft": {"cubic_cell_side_angstrom": 10.858, "positions_angstrom": {"Ga": [[4.376, 2.377, 7.76], [2.223, 5.957, 1.101], [1.049, 4.818, 3.894], [1.802, 2.766, 1.557], [0.054, 9.437, 7.034], [4.508, 2.702, 0.086], [7.511, 5.748, 7.637], [9.644, 1.5, 0.339], [10.708, 9.656, 0.163], [8.177, 10.156, 2.256], [1.862, 9.754, 4.401]], "In": [[7.504, 3.913, 0.118], [3.234, 5.371, 6.902], [10.622, 7.855, 3.028]], "O": [[5.852, 9.486, 6.198], [1.85, 5.93, 5.203], [1.736, 3.224, 3.35], [4.632, 6.56, 8.059], [0.757, 5.887, 2.387], [7.474, 8.89, 1.006], [3.061, 8.901, 5.509], [9.232, 6.872, 1.832], [1.596, 4.268, 0.488], [0.361, 1.67, 1.297], [8.531, 1.078, 1.757], [4.477, 6.03, 5.282], [10.375, 4.548, 4.872], [6.941, 4.49, 6.33], [6.325, 10.669, 2.652], [6.928, 2.656, 4.044], [1.79, 8.307, 3.222], [6.929, 4.326, 8.95], [9.866, 5.474, 10.138], [1.256, 10.405, 7.967], [7.231, 7.086, 9.064], [2.041, 6.943, 10.438], [4.025, 3.459, 6.022], [9.362, 2.617, 7.311], [4.392, 3.237, 3.498], [3.725, 3.983, 8.493], [4.244, 9.796, 0.486], [9.352, 5.399, 7.488], [6.141, 2.546, 0.975], [8.847, 4.039, 1.892], [4.041, 9.188, 8.647], [3.384, 1.825, 1.31], [6.306, 5.457, 3.332], [4.423, 1.592, 9.51], [9.039, 2.826, 10.128], [6.056, 1.749, 7.268], [4.536, 0.781, 4.374], [0.878, 2.644, 9.033], [2.034, 0.409, 3.349], [6.943, 5.849, 0.706], [9.763, 1.497, 4.266], [3.521, 6.187, 2.339], [0.23, 9.921, 5.214], [9.685, 0.041, 10.09], [1.337, 2.271, 5.911], [8.173, 9.548, 4.112], [5.054, 8.279, 3.256], [0.351, 7.705, 7.517], [1.615, 9.828, 0.248], [9.97, 8.196, 10.195], [9.074, 9.866, 6.978], [6.653, 9.791, 9.041], [7.132, 7.235, 6.539], [10.142, 9.742, 2.048], [4.414, 4.558, 0.166], [1.153, 5.16, 7.922], [9.946, 7.322, 4.925], [3.421, 0.988, 6.834]], "Zn": [[8.368, 8.241, 5.597], [0.372, 6.87, 9.345], [5.037, 10.641, 9.713], [2.78, 10.764, 1.438], [10.299, 5.104, 1.122], [8.427, 10.308, 8.773], [9.236, 10.811, 5.233], [7.987, 5.706, 2.648], [5.585, 9.098, 1.575], [5.33, 0.429, 6.144], [6.106, 9.496, 4.305], [2.997, 9.881, 7.213], [1.42, 1.419, 7.657], [5.152, 5.221, 9.33], [10.361, 2.762, 5.641], [2.915, 8.692, 10.187], [0.08, 0.636, 2.954], [5.215, 5.45, 1.727], [8.647, 2.582, 3.12], [2.102, 4.103, 9.463], [7.482, 2.925, 7.374]], "Zr": [[5.851, 8.273, 7.857], [5.656, 1.747, 2.863], [3.539, 7.339, 4.089], [8.215, 7.344, 10.82], [10.161, 3.84, 8.725], [3.005, 2.125, 4.758], [10.808, 6.104, 6.296], [5.656, 4.34, 4.837]]}}, "run_times": ["r²SCAN response to a field in our DFT code, 4 runs (99 to 101 atoms): 26 to 32 s each on one H100."]}